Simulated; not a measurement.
{"formula": "TiMnCu4Al2", "space_group": "P4/mmm", "property": "Bader charges", "method": {"name": "r²SCAN, with Bader's analysis of the density", "program": "our DFT code", "known_error": "In our tests on over 100 crystals, our DFT code's and VASP's mean charges of an element differed by 0.01 e in the median, and by about 0.3 e at most, in perchlorates, where our DFT code's match a calculation with all the electrons."}, "notes": ["Sites are numbered by element in the order of the structure's list, and are given only where an element's atoms differ by 0.05 e or more.", "A Bader charge is not an oxidation state: in a salt it's usually smaller, and in an alloy it also counts how the atoms share the space.", "Our own script averages the atoms' charges, and gives any maximum of the density on a bond between two like atoms of a non-metal or metalloid to those atoms.", "Electrons between the atoms, as in an electride, count as an atom's unless the density has a maximum there.", "The remaining notes are on the crystal's structure and ground state.", "r²SCAN can give a metal moments that are too large, or that the real one lacks, and can choose the wrong order."], "values": {"mean_charges_e": {"Ti": 1.33, "Mn": 0.62, "Cu": -1.14, "Al": 1.3}, "charges_of_unlike_sites_e": {"Al1": 1.23, "Al2": 1.36}, "mean_basin_volumes_Å3": {"Ti": 10.0, "Mn": 11.8, "Cu": 16.5, "Al": 8.9}}, "structure": {"cell": {"a": 4.234, "c": 5.892}, "sites": [["Ti", "1a", 0, 0, 0], ["Mn", "1d", 0.5, 0.5, 0.5], ["Cu", "4i", 0, 0.5, 0.2494], ["Al", "1b", 0, 0, 0.5], ["Al", "1c", 0.5, 0.5, 0]], "relaxed_in": "r²SCAN", "starting_structure": "a calculated one from the Open Quantum Materials Database"}, "ground_state": {"method": "r²SCAN", "program": "our DFT code", "energy_above_hull_meV_per_atom": 15, "magnetic_order": "ferromagnetic"}, "run_times": {"this_property": ["Our DFT code, r²SCAN single point with Bader charges (8 atoms, 1,152 k-points, spin-polarised): 28 s on 16 vCPUs (AMD EPYC)."]}}